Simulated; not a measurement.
{"formula": "Y2Zr2O7", "space_group": "C2/m", "property": "Bader charges", "method": {"name": "r²SCAN, with Bader's analysis of the density", "program": "our DFT code", "known_error": "In our tests on over 100 crystals, our DFT code's and VASP's mean charges of an element differed by 0.01 e in the median, and by about 0.3 e at most, in perchlorates, where our DFT code's match a calculation with all the electrons."}, "notes": ["Sites are numbered by element in the order of the structure's list, and are given only where an element's atoms differ by 0.05 e or more.", "A Bader charge is not an oxidation state: in a salt it's usually smaller, and in an alloy it also counts how the atoms share the space.", "Our own script averages the atoms' charges, and gives any maximum of the density on a bond between two like atoms of a non-metal or metalloid to those atoms.", "The remaining notes are on the crystal's structure and ground state.", "The gap in r²SCAN is typically 20 to 30% too narrow, by our tests."], "caution": "The crystal's structure or ground state is in some doubt; see the notes after the results.", "values": {"mean_charges_e": {"Y": 2.26, "Zr": 2.59, "O": -1.39}, "charges_of_unlike_sites_e": {"O1": -1.32, "O2": -1.43, "O3": -1.38}, "mean_basin_volumes_Å3": {"Y": 13.4, "Zr": 11.7, "O": 18.5}}, "structure": {"cell": {"a": 6.941, "b": 9.44, "c": 5.564, "beta": 99.84}, "sites": [["Y", "4g", 0, 0.3087, 0], ["Zr", "4i", 0.2569, 0, 0.4007], ["O", "2c", 0, 0, 0.5], ["O", "4i", 0.442, 0, 0.7315], ["O", "8j", 0.2328, 0.1742, 0.2009]], "relaxed_in": "r²SCAN", "starting_structure": "a calculated one from the Materials Project"}, "ground_state": {"method": "r²SCAN", "program": "our DFT code", "energy_above_hull_meV_per_atom": 127, "magnetic_order": "none"}, "notes_on_the_results": {"notes": ["The remaining notes are on the crystal's structure and ground state.", "Another structure of this formula, one from the Materials Project in space group Fd-3m, lies 73 meV per atom below the crystal."]}, "run_times": {"this_property": ["Our DFT code, r²SCAN single point with Bader charges (11 atoms, 240 k-points): 17 s on 4 vCPUs (AMD EPYC)."]}}